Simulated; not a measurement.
{"subject": "Diffusion of one Au adatom on monolayer h-BN", "series": ["Adatoms on monolayer h-BN, in which the adatom changes", "Au adatoms on free-standing monolayers, in which the monolayer changes"], "substrate": "The cell has B₂₅N₂₅ and one adatom, in 12.50 × 12.50 Å at 60°, and is 15.5 Å high. The sheet is free-standing, with no atom held, and its unstrained r²SCAN+rVV10 lattice constant is 2.499 Å. The clean slab was relaxed in each semilocal method, also from one random shake, which found nothing lower by over 0.02 eV.", "method": {"r²SCAN+rVV10": "Plane-wave PAW in the DFT code, with a cutoff of 510 eV (the middle of a smooth one), 2 × 2 k-points centred on Γ, Gaussian smearing of 0.01 eV extrapolated to zero, and a dipole correction. Spin is collinear, with a free moment. Each site and saddle is converged to 0.03 eV/Å on DFT's own forces, and each saddle's DFT curvature along its path is negative or nearly zero, unless a doubt says otherwise. Forces had an SCF tolerance of 1e-6 eV an atom, which is looser than the default. Each energy had the default, and the program's search for lower electronic states.", "rev-vdW-DF2": "Converged in the same way at its own lattice constant (+0.4%), with a cutoff of 510 eV. Its points began at r²SCAN+rVV10's, and it had no search of its own for other sites or paths.", "PBEsol": "Converged in the same way at its own lattice constant (+0.2%), with a cutoff of 510 eV. Its points began at r²SCAN+rVV10's, and it had no search of its own for other sites or paths.", "HSE06+D3(BJ)": "Single points on r²SCAN+rVV10's structures, at 510 eV, with the search for lower electronic states. D3 has its published weights, under which its coefficients can jump along a path, so the barriers are HSE06's without it. Only each route's highest saddle was repeated.", "search": "The learned potential PET-MAD-S v1.6.0 and then PET-OMAD-S v1.0.0, corrected to this case's 37 r²SCAN+rVV10 points, proposed the structures. From 6 unlike places it found 1 site and traced 1 path between sites. Exchange with the surface's atoms isn't covered. Every energy here is DFT's, but which sites a saddle joins, and the stability of each point in other directions, rest on that corrected potential.", "left_out": "The energies have no zero-point or thermal part, and no spin–orbit coupling. The cell is neutral, and the surface has no defects but those named."}, "known_errors": ["Against 87 measured barriers on flat faces, mostly of metals, r²SCAN+rVV10's median error is 26% (0.08 eV), more often too high than too low, which misses our mark of 20%. Between cases that share an adatom or a substrate and differ by over 0.1 eV, it has the right order in 169 of 186 pairs, with a mean error of 47% of the mean difference. The measurements have errors too, and those of different laboratories sometimes differ severalfold. Only 9 of them aren't on metals (Ge(001), Si(001), TiO2(110), graphene), and there the median error is 31% (0.09 eV), or 26% in PBEsol.", "Against 26 measured adsorption energies of metal atoms, nearly all on metals, r²SCAN+rVV10's median error is 26% (0.53 eV; always guessing the measured median gives 15%), and it binds too strongly in 21. That misses our mark of 10%.", "A harder search from other starts, begun on another potential, was made for 10 random cases of this sort. It changed 1 of 8 barriers by over 0.03 eV (+0.03 eV), and 1 more had a value in only one of the searches. Rearranged structures are only met by chance, and it met one over 0.1 eV below the usual search's lowest in none of those cases. In one its lowest site was 0.4 eV (15%) higher.", "In 5 random cases on sheets, a wider cell changed barriers by a mean of 0.01 eV (2% of their mean size) and at most 0.02 eV, and adsorption energies by a mean of 0.03 eV (1% of their mean size) and at most 0.08 eV. In 1 case the larger cell gave no barrier."], "meanings": "An adsorption energy is from the clean slab and the free atom, and is negative where the atom binds. A barrier for hopping is the highest saddle on the lowest route that was found from the adatom's lowest site to a copy of it, less that site's energy. A structure counts as rearranged, and not as a site, if an atom of the slab has left its place, or if the adatom lies over 2 Å below where it would touch the slab from above (by covalent radii).", "energies_eV": {"barrier for hopping, in the easiest direction": {"r²SCAN+rVV10": 0.1, "rev-vdW-DF2": 0.046, "PBEsol": 0.054, "HSE06": 0.016}, "adsorption energy": {"r²SCAN+rVV10": -0.54, "rev-vdW-DF2": -0.38, "PBEsol": -0.407, "HSE06+D3(BJ)": -0.322}}, "agreement_between_methods": ["The barrier for hopping spans 0.084 eV among these 4 methods, or 156% of their mean size.", "The adsorption energy spans 0.218 eV among these 4 methods, or 53% of their mean size.", "They agree on the sign of each energy that more than one of them gives."], "rates_per_second": {"about": "At 25, 100, 250 and 400 °C, for crossing one copy of that saddle from the site that its barrier counts from, by transition-state theory with no tunnelling or recrossing. The prefactors haven't been checked against measurements, and an error of 0.1 eV in a barrier changes a rate 49-fold at 25 °C and 5.6-fold at 400 °C.", "hopping, in the easiest direction": {"prefactor": "6.2e12, 7.8e12, 1.1e13, 1.4e13 (assumed to be kT/h, so these rates may be tenfold off or more)", "note": "The barrier is under 3 kT from 25 °C in rev-vdW-DF2, PBEsol and HSE06, and from 250 °C in r²SCAN+rVV10. The motion is then no longer by separate hops, and the rate is only a scale.", "r²SCAN+rVV10": "1.3e11, 3.5e11, 1.2e12, 2.5e12", "rev-vdW-DF2": "1.0e12, 1.9e12, 3.9e12, 6.3e12", "PBEsol": "7.6e11, 1.5e12, 3.3e12, 5.5e12", "HSE06": "3.3e12, 4.7e12, 7.6e12, 1.1e13", "fastest_over_slowest": "26, 14, 6.4, 4.3"}}, "routes_in_r²SCAN+rVV10": {"barrier for hopping, in the easiest direction": "Routes of this height span the whole plane. On the corrected potential one of them has 1 move, of 2.5 Å, and advances by (1.2, 2.2) Å."}, "sites_and_saddles_in_r²SCAN+rVV10": {"lowest site": {"place": "the site above N", "nearest_neighbours_A": "1 N at 2.40, 1 B at 2.82, 1 B at 2.83, 1 B at 2.84", "height_over_the_clean_slab's_outermost_atom_A": 2.46, "most_displaced_atom_of_the_slab": "N, by 0.06 Å", "adatom's_Bader_charge_e": -0.11, "adatom's_Hirshfeld_moment_muB": 0.81, "cell's_moment_muB": 1.0, "highest_filled_and_lowest_empty_level_at_the_sampled_k_points_from_the_vacuum_eV": {"r²SCAN+rVV10": [-5.47, -4.05], "HSE06+D3(BJ)": [-5.43, -3.58]}, "atoms_around_the_adatom_A": "Au 0.00 0.00 0.00; N -0.03 0.00 -2.40; B 1.23 -0.73 -2.42; B -0.03 1.46 -2.42; B -1.30 -0.73 -2.42; N 2.47 0.00 -2.46; N 1.22 2.17 -2.46; N 1.22 -2.17 -2.46; N -1.28 2.17 -2.46; N -1.28 -2.17 -2.46; N -2.53 0.00 -2.46; B 2.47 1.44 -2.46; B -0.03 -2.89 -2.46; B -2.53 1.44 -2.45"}, "saddle of the hop": {"energy_over_the_lowest_site_eV": 0.1, "place": "the site above B", "nearest_neighbours_A": "1 B at 2.50", "height_over_the_clean_slab's_outermost_atom_A": 2.55, "most_displaced_atom_of_the_slab": "B, by 0.05 Å", "adatom's_Bader_charge_e": -0.06, "adatom's_Hirshfeld_moment_muB": 0.81, "cell's_moment_muB": 1.0, "highest_filled_and_lowest_empty_level_at_the_sampled_k_points_from_the_vacuum_eV": {"r²SCAN+rVV10": [-5.72, -4.58], "HSE06+D3(BJ)": [-5.72, -4.07]}, "adatom's_rough_share_of_the_motion_along_the_path": 0.95, "atoms_around_the_adatom_A": "Au 0.00 0.00 0.00; B 0.15 -0.05 -2.49; N -1.10 0.68 -2.54; N 0.15 -1.49 -2.55; N 1.41 0.68 -2.55; B -2.35 -0.05 -2.54; B -1.10 2.13 -2.54; B -1.10 -2.21 -2.55; B 1.40 2.12 -2.55; B 1.40 -2.21 -2.55; B 2.66 -0.04 -2.55; N -2.35 -1.49 -2.55; N 0.15 2.84 -2.55; N 2.65 -1.49 -2.55"}}, "clean_surface": {"band_edges_on_a_Γ_centred_3x3_mesh_from_the_vacuum_eV": {"r²SCAN+rVV10": [-6.04, -0.84], "HSE06+D3(BJ)": [-6.57, -0.9]}, "the_same_at_the_k_points_of_the_adatom's_runs,_which_can_miss_the_edges": {"r²SCAN+rVV10": [-6.23, -0.84], "HSE06+D3(BJ)": [-6.77, -0.9]}}, "free_atom": {"moment_muB": {"r²SCAN+rVV10": 1.0, "rev-vdW-DF2": 1.0, "PBEsol": 1.0, "HSE06+D3(BJ)": 1.0}}, "run_times": ["r²SCAN+rVV10 scan of a sheet's lattice constant in the DFT code (2 atoms): 7 s on 8 vCPUs (AMD EPYC).", "r²SCAN+rVV10 relaxation of a clean slab (50 atoms): 38 s on 16 vCPUs (AMD EPYC).", "search for sites and paths on the learned potential PET-MAD-S v1.6.0 (51 atoms): 80 s on 8 vCPUs (Intel Xeon).", "r²SCAN+rVV10 single points that steer the search in the DFT code, 5 runs (51 atoms): 18 to 149 s each on 16 vCPUs (AMD EPYC, Intel Xeon).", "search for sites and paths on the learned potential PET-OMAD-S v1.0.0, corrected to the DFT points so far, 4 runs (51 atoms): 106 to 163 s each on 8 vCPUs (AMD EPYC).", "r²SCAN+rVV10 points that settle a minimum, and its search for lower states, in the DFT code, 2 runs (51 atoms): 118 to 206 s each on 16 vCPUs (AMD EPYC).", "r²SCAN+rVV10 points that settle a saddle, and its search for lower states, in the DFT code, 2 runs (51 atoms): 480 to 484 s each on 16 vCPUs (Intel Xeon).", "r²SCAN+rVV10 single point of a clean slab, with the search for lower states, in the DFT code (50 atoms): 35 s on 16 vCPUs (AMD EPYC).", "r²SCAN+rVV10 states of a free atom in the DFT code (1 atoms): 33 s on 8 vCPUs (AMD EPYC).", "r²SCAN+rVV10 single point of a clean slab, for its band edges, in the DFT code (50 atoms): 6 s on one H200.", "r²SCAN+rVV10 single points for the adatom's vibrations in the DFT code, 2 runs (51 atoms): 87 to 90 s each on 16 vCPUs (AMD EPYC).", "rev-vdW-DF2 scan of a sheet's lattice constant in the DFT code (2 atoms): 8 s on 8 vCPUs (AMD EPYC).", "rev-vdW-DF2 relaxation of a clean slab, 2 runs (50 atoms): 7 to 60 s each on 16 vCPUs (AMD EPYC).", "rev-vdW-DF2 single point of a clean slab, with the search for lower states, in the DFT code (50 atoms): 23 s on 16 vCPUs (AMD EPYC).", "rev-vdW-DF2 states of a free atom in the DFT code (1 atoms): 26 s on 8 vCPUs (AMD EPYC).", "rev-vdW-DF2 points that settle a minimum, and its search for lower states, in the DFT code (51 atoms): 100 s on 16 vCPUs (AMD EPYC).", "rev-vdW-DF2 points that settle a saddle, and its search for lower states, in the DFT code (51 atoms): 118 s on 16 vCPUs (AMD EPYC).", "PBEsol scan of a sheet's lattice constant in the DFT code (2 atoms): 7 s on 8 vCPUs (AMD EPYC).", "PBEsol relaxation of a clean slab, 2 runs (50 atoms): 7 to 28 s each on 16 vCPUs (AMD EPYC).", "PBEsol single point of a clean slab, with the search for lower states, in the DFT code (50 atoms): 20 s on 16 vCPUs (AMD EPYC).", "PBEsol states of a free atom in the DFT code (1 atoms): 11 s on 8 vCPUs (AMD EPYC).", "PBEsol points that settle a minimum, and its search for lower states, in the DFT code (51 atoms): 62 s on 16 vCPUs (AMD EPYC).", "PBEsol points that settle a saddle, and its search for lower states, in the DFT code (51 atoms): 215 s on 16 vCPUs (AMD EPYC).", "HSE06+D3(BJ) single point of a clean slab, with the search for lower states, in the DFT code (50 atoms): 27 s on one H200.", "HSE06+D3(BJ) states of a free atom in the DFT code (1 atoms): 36 s on 8 vCPUs (AMD EPYC).", "HSE06+D3(BJ) single point of a clean slab, for its band edges, in the DFT code (50 atoms): 14 s on one H200.", "HSE06+D3(BJ) single points, with the search for lower states, in the DFT code (51 atoms): 30 s on one H100."]}